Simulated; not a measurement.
{"formula": "La5RuZn2", "space_group": "Pbam", "property": "electric field gradients and quadrupole couplings", "method": {"name": "r²SCAN", "program": "dft", "known_error": "In our tests on 74 crystals, 83 quadrupole couplings of various elements lay typically 10% from the measured ones, and within 25% four times in five, though small ones can be far off."}, "notes": ["The gradients are for atoms at rest. Vzz is the tensor's principal value of largest size. A coupling is the size of eQVzz/h, for the isotope's tabulated quadrupole moment Q (Stone, IAEA, INDC(NDS)-0833, 2021). A site's number counts its element's sites in the structure's order."], "caution": "Some of these results are doubtful; see the notes after them.", "values": {"sites": {"La1": {"Vzz_1e21_V_per_m2": -14.0, "asymmetry": 0.66, "Vzz_axis": "along c", "isotope": "139La", "quadrupole_coupling_size_MHz": 69.5, "highest_NQR_line_MHz": 14.2}, "La2": {"Vzz_1e21_V_per_m2": 16.1, "asymmetry": 0.0, "Vzz_axis": "towards a neighbouring Ru", "isotope": "139La", "quadrupole_coupling_size_MHz": 79.9, "highest_NQR_line_MHz": 17.1}, "La3": {"Vzz_1e21_V_per_m2": 3.44, "asymmetry": 0.07, "Vzz_axis": "towards a neighbouring Zn", "isotope": "139La", "quadrupole_coupling_size_MHz": 17.1, "highest_NQR_line_MHz": 3.67}, "Ru": {"Vzz_1e21_V_per_m2": 16.2, "asymmetry": 0.53, "isotope": "101Ru", "quadrupole_coupling_size_MHz": 181, "highest_NQR_line_MHz": 51.6}, "Zn": {"Vzz_1e21_V_per_m2": 3.57, "asymmetry": 0.27, "isotope": "67Zn", "quadrupole_coupling_size_MHz": 10.5, "highest_NQR_line_MHz": 3.12}}}, "structure": {"cell": {"a": 8.138, "b": 11.726, "c": 4.907}, "sites": [["La", "2a", 0, 0, 0], ["La", "4g", 0.1481, 0.3002, 0], ["La", "4h", 0.1786, 0.5849, 0.5], ["Ru", "2c", 0, 0.5, 0], ["Zn", "4h", 0.0647, 0.844, 0.5]], "relaxed_in": "r²SCAN", "starting_structure": "a calculated one from the Alexandria database"}, "ground_state": {"method": "r²SCAN", "program": "dft", "energy_above_hull_meV_per_atom": 23, "magnetic_order": "none"}, "notes_on_the_results": {"notes": ["At Ru and Zn, a coarser mesh of k-points may change the gradient by up to a quarter, or by 0.04 × 10²¹ V/m² where it is small."]}, "run_times": {"this_property": ["r²SCAN single point with electric field gradients, 2 runs (16 atoms): 21 s (180 k-points) and 32 s (400 k-points) on 16 vCPUs (AMD EPYC)."]}}